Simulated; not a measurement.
{"formula": "V4Pt5Au", "space_group": "P4/mmm", "property": "electric field gradients and quadrupole couplings", "method": {"name": "r²SCAN", "program": "dft", "known_error": "These runs use the DFT code's usual PAW data, as the ground state did."}, "notes": ["The gradients are for atoms at rest. Vzz is the tensor's principal value of largest size. A coupling is the size of eQVzz/h, for the isotope's tabulated quadrupole moment Q (Stone, IAEA, INDC(NDS)-0833, 2021). A site's number counts its element's sites in the structure's order.", "Spin–orbit coupling is left out, which can move the gradients at and beside Pt and Au. In our tests it moved some heavy elements' by next to nothing, and Bi's in Bi₂Se₃ by over half.", "The gradients are those of the magnetic state, whose order, uneven filling of the orbitals or slight distortion can give a site a gradient or an asymmetry that the structure's symmetry forbids. Where it makes a site's atoms differ, the largest is given. An NQR line leaves out the hyperfine field of that order, which would split it."], "caution": "The crystal's structure or ground state is in some doubt; see the notes after the results.", "values": {"sites": {"V1": {"Vzz_1e21_V_per_m2": 2.49, "asymmetry": 0.0, "isotope": "51V", "quadrupole_coupling_size_MHz": 3.13, "highest_NQR_line_MHz": 0.672}, "V2": {"Vzz_1e21_V_per_m2": 2.12, "asymmetry": 0.0, "isotope": "51V", "quadrupole_coupling_size_MHz": 2.66, "highest_NQR_line_MHz": 0.57}, "Pt1": {"Vzz_1e21_V_per_m2": -3.76, "asymmetry": 0.0}, "Pt2": {"Vzz_1e21_V_per_m2": -2.73, "asymmetry": 0.0}, "Pt3": {"Vzz_1e21_V_per_m2": 8.7, "asymmetry": 0.0}, "Au": {"Vzz_1e21_V_per_m2": 9.85, "asymmetry": 0.0, "Vzz_axis": "along c", "isotope": "197Au", "quadrupole_coupling_size_MHz": 130, "highest_NQR_line_MHz": 65.2}}}, "structure": {"cell": {"a": 2.728, "c": 19.7}, "sites": [["V", "2g", 0, 0, 0.098], ["V", "2g", 0, 0, 0.2937], ["Pt", "1c", 0.5, 0.5, 0], ["Pt", "2h", 0.5, 0.5, 0.1958], ["Pt", "2h", 0.5, 0.5, 0.3852], ["Au", "1b", 0, 0, 0.5]], "relaxed_in": "r²SCAN", "starting_structure": "a calculated one from the Alexandria database"}, "ground_state": {"method": "r²SCAN", "program": "dft", "energy_above_hull_meV_per_atom": 49, "magnetic_order": "antiferromagnetic"}, "notes_on_the_results": {"notes": ["By Löwdin's projections in the DFT code, Au's d orbitals hold 9.71 electrons, and dxy + dx²−y² − (dxz + dyz)/2 − dz² is 0.00, with z along the axis of Vzz. These counts move charge from anions to cations, so they compare only between sites with like neighbours, and to about 0.03 electron. A positive imbalance makes Vzz more positive, but uneven p orbitals, which aren't counted, often outweigh it.", "The gradient at Pt1, Pt2 and Pt3 is what is left of large parts that cancel.", "The gradient at Au is less sure than the known error says. Those of linear gold(I) were 11 to 38% too small, and those of square-planar gold(III) up to 1.9 mm/s off, most of all where the measured one is near zero.", "At V1, V2, Pt1, Pt2 and Pt3, a coarser mesh of k-points may change the gradient by up to a quarter, or by 0.04 × 10²¹ V/m² where it is small.", "We haven't compared a gradient at Pt1, Pt2 and Pt3 with measurement, so the known error doesn't cover it.", "The remaining notes are on the crystal's structure and ground state.", "Only some starts reach its moments, and DFT often gives such a metal moments that the real one lacks, so this one's may not be real."]}, "run_times": {"this_property": ["r²SCAN single point with electric field gradients (20 atoms, 648 k-points, spin-polarised): 3.6 min on 16 vCPUs (Intel Xeon).", "r²SCAN single point with electric field gradients on a coarser k-mesh as a check (20 atoms, 324 k-points, spin-polarised): 6.5 min on 4 vCPUs (Intel Xeon).", "r²SCAN single point (20 atoms, 324 k-points, spin-polarised): 72 s on 16 vCPUs (AMD EPYC).", "Together these used 1.7 vCPU-hours."]}}